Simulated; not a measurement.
{"formula": "AgAu5", "space_group": "Amm2", "property": "Bader charges", "method": {"name": "r²SCAN, with Bader's analysis of the density", "program": "our DFT code", "known_error": "In our tests on over 100 crystals, our DFT code's and VASP's mean charges of an element differed by 0.01 e in the median, and by about 0.3 e at most, in perchlorates, where our DFT code's match a calculation with all the electrons."}, "notes": ["Sites are numbered by element in the order of the structure's list, and are given only where an element's atoms differ by 0.05 e or more.", "A Bader charge is not an oxidation state: in a salt it's usually smaller, and in an alloy it also counts how the atoms share the space.", "Our own script averages the atoms' charges, and gives any maximum of the density on a bond between two like atoms of a non-metal or metalloid to those atoms.", "Electrons between the atoms, as in an electride, count as an atom's unless the density has a maximum there.", "The values leave out spin–orbit coupling."], "values": {"mean_charges_e": {"Ag": 0.26, "Au": -0.05}, "charges_of_unlike_sites_e": {"Au1": -0.06, "Au2": -0.06, "Au3": -0.05, "Au4": -0.1, "Au5": 0.0}, "mean_basin_volumes_Å3": {"Ag": 15.5, "Au": 17.9}}, "structure": {"cell": {"a": 4.835, "b": 2.878, "c": 15.096}, "sites": [["Ag", "2a", 0, 0, 0], ["Au", "2a", 0, 0, 0.3341], ["Au", "2a", 0, 0, 0.6658], ["Au", "2b", 0.5, 0, 0.1103], ["Au", "2b", 0.5, 0, 0.4444], ["Au", "2b", 0.5, 0, 0.7777]], "relaxed_in": "r²SCAN", "starting_structure": "a calculated one from the Alexandria database"}, "ground_state": {"method": "r²SCAN", "program": "our DFT code", "energy_above_hull_meV_per_atom": 14, "magnetic_order": "none"}, "run_times": {"this_property": ["Our DFT code, r²SCAN single point with Bader charges (6 atoms, 800 k-points): 55 s on 4 vCPUs (Intel Xeon)."]}}